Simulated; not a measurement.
{"series": "Mo adatoms on Pt(111), with a pseudomorphic cap beneath them", "what_changes": "the cap", "about": "These values are gathered from the members' own records, and the series may have further members that aren't given here. A pair of members is compared in the methods that have both. The methods disagree on it if two put it in opposite orders, each by more than any stated margin, and it's otherwise too close to tell if one is within that margin. Signs are counted likewise. A percentage is null where the mean size is within the margin. Agreement between methods doesn't show that they're right.", "quantities": [{"quantity": "barrier for hopping, in the easiest direction, in eV", "methods_and_checks": [{"for": ["none"], "about": "Plane-wave PAW in the DFT code. Sites and paths were searched on a learned potential that was corrected to each member's first method, and were converged in every semilocal one, while any hybrid's values are single points. A barrier for hopping is the highest saddle on the lowest route that was found from the adatom's lowest site to a copy of it, less that site's energy. On flat faces, mostly of metals, r²SCAN+rVV10's barriers have a median error of 26% against 87 measurements, which misses our mark of 20%."}, {"for": ["1 Ru layer", "2 Ru layers", "1 Ag layer", "2 Ag layers"], "about": "Plane-wave PAW in the DFT code. Sites and paths were searched on a learned potential that was corrected to each member's first method, and were converged in every semilocal one, while any hybrid's values are single points. A barrier for hopping is the highest saddle on the lowest route that was found from the adatom's lowest site to a copy of it, less that site's energy. On flat faces, mostly of metals, r²SCAN+rVV10's barriers have a median error of 26% against 87 measurements, which misses our mark of 20%. No strained, capped, alloyed or partly covered metal was among them."}], "members": [{"member": "none", "note": "Its own record lists a doubt.", "r²SCAN+rVV10": 0.416, "PBEsol": 0.427, "RPBE": 0.404}, {"member": "1 Ru layer", "note": "Its own record lists a doubt.", "PBEsol": 0.402, "r²SCAN+rVV10": 0.394, "RPBE": 0.357}, {"member": "2 Ru layers", "note": "Its own record lists a doubt.", "r²SCAN+rVV10": 0.657, "PBEsol": 0.639, "RPBE": 0.584}, {"member": "1 Ag layer", "note": "Its own record lists a doubt.", "PBEsol": 0.045, "r²SCAN+rVV10": 0.037, "RPBE": 0.026}, {"member": "2 Ag layers", "note": "Its own record lists a doubt.", "PBEsol": 0.021, "r²SCAN+rVV10": 0.019, "RPBE": 0.008}], "agreement": {"margin": 0.02, "all methods": {"on_each_member's_sign": {"agree": 4, "disagree": 0, "too_close_to_tell": 1}, "on_each_pair's_order": {"agree": 9, "disagree": 0, "too_close_to_tell": 1}}, "PBEsol against r²SCAN+rVV10": {"on_each_member's_sign": {"agree": 4, "disagree": 0, "too_close_to_tell": 1}, "on_each_pair's_order": {"agree": 9, "disagree": 0, "too_close_to_tell": 1}, "mean_difference": 0.0022, "mean_absolute_difference_as_percent_of_the_mean_size": 3.1, "mean_absolute_difference_in_changes_between_members_as_percent_of_their_mean_size": 3.9}, "RPBE against r²SCAN+rVV10": {"on_each_member's_sign": {"agree": 4, "disagree": 0, "too_close_to_tell": 1}, "on_each_pair's_order": {"agree": 9, "disagree": 0, "too_close_to_tell": 1}, "mean_difference": -0.0288, "mean_absolute_difference_as_percent_of_the_mean_size": 9.5, "mean_absolute_difference_in_changes_between_members_as_percent_of_their_mean_size": 9.1}}}, {"quantity": "adsorption energy, in eV", "methods_and_checks": ["Plane-wave PAW in the DFT code. Sites and paths were searched on a learned potential that was corrected to each member's first method, and were converged in every semilocal one, while any hybrid's values are single points. An adsorption energy is from the clean slab and the free atom, and is negative where the atom binds. Against 26 measured adsorption energies of metal atoms, nearly all on metals, r²SCAN+rVV10's median error is 26% (0.53 eV; always guessing the measured median gives 15%), and it binds too strongly in 21. That misses our mark of 10%."], "members": [{"member": "none", "note": "Its own record lists a doubt.", "r²SCAN+rVV10": -4.503, "PBEsol": -5.442, "RPBE": -4.302}, {"member": "1 Cu layer", "note": "Its own record lists a doubt, and the adatom is only metastable on the surface. A rearranged structure has an adsorption energy of -4.19 eV in r²SCAN+rVV10.", "r²SCAN+rVV10": -3.107, "PBEsol": -4.046, "RPBE": -2.514}, {"member": "2 Cu layers", "note": "Its own record lists a doubt, and the adatom is only metastable on the surface. A rearranged structure has an adsorption energy of -4.42 eV in PBEsol.", "PBEsol": -3.738, "r²SCAN+rVV10": -2.923, "RPBE": -2.303}, {"member": "1 Ru layer", "note": "Its own record lists a doubt.", "PBEsol": -7.032, "r²SCAN+rVV10": -5.98, "RPBE": -5.721}, {"member": "2 Ru layers", "note": "Its own record lists a doubt.", "r²SCAN+rVV10": -4.9, "PBEsol": -6.023, "RPBE": -4.644}, {"member": "1 Ag layer", "note": "Its own record lists a doubt.", "PBEsol": -2.461, "r²SCAN+rVV10": -2.194, "RPBE": -1.631}, {"member": "2 Ag layers", "note": "Its own record lists a doubt.", "PBEsol": -2.326, "r²SCAN+rVV10": -2.043, "RPBE": -1.519}], "agreement": {"margin": 0.02, "all methods": {"on_each_member's_sign": {"agree": 7, "disagree": 0}, "on_each_pair's_order": {"agree": 21, "disagree": 0}}, "PBEsol against r²SCAN+rVV10": {"on_each_member's_sign": {"agree": 7, "disagree": 0}, "on_each_pair's_order": {"agree": 21, "disagree": 0}, "mean_difference": -0.774, "mean_absolute_difference_as_percent_of_the_mean_size": 21.1, "mean_absolute_difference_in_changes_between_members_as_percent_of_their_mean_size": 22.5}, "RPBE against r²SCAN+rVV10": {"on_each_member's_sign": {"agree": 7, "disagree": 0}, "on_each_pair's_order": {"agree": 21, "disagree": 0}, "mean_difference": 0.431, "mean_absolute_difference_as_percent_of_the_mean_size": 11.8, "mean_absolute_difference_in_changes_between_members_as_percent_of_their_mean_size": 11.9}}}]}